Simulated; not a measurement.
{"material": "amorphous Sn₃₅Zn₃₅In₃₀ oxide", "family": "amorphous oxide semiconductors", "design": {"base": "Zn", "second": "Sn", "second_percent": 35, "third": "In", "third_percent": 30, "fourth": null, "fourth_percent": 0}, "nominal_atomic_percent": {"In": 12.0, "O": 60.0, "Sn": 14.0, "Zn": 14.0}, "method": "One cell of this glass, which learned potentials quenched from the melt and DFT then relaxed. One cell's values scatter about the glass's. Springs kept the hot anions from pairing. So fast a quench leaves more disorder than a real glass has, and the composition may really crystallise or unmix. VASP then calculated the cells in r²SCAN+rVV10 at one k-point, without spin. A cell counts as relaxed if no force is over 0.15 eV/Å. A learned potential proposes how the ions follow a strain or a field, and directions in which it slides are pinned. That can leave one cell's modulus a fifth too high. The moduli are Voigt's averages, an upper bound. Neighbours are counted within 1.32 times the cation's usual distance to its three nearest anions, and their means are over the cations. The mean bond length averages each kind of bond's median. The formation energy is from the elements' crystals and molecules, whose runs had their own cutoff and k-meshes, with no correction. The electrons' responses are plain r²SCAN's. ε∞ is from our DFT code, by perturbation theory on a 3×3×3 mesh, with the cells as VASP had relaxed them. The ions' part of κ is VASP's, with Born charges from a finite field at one k-point. The spectrum is VASP's, of independent electrons on a 3×3×3 mesh, with the empty bands raised by HSE06's shift. Tauc's line is fitted where α is 30,000 to 200,000 per cm, and no gap is given where it ends well below the cells' lowest transitions. The index is at 633 nm, from our DFT code's ε∞, with that spectrum's dispersion.", "check_against_measurements": {"summary": "Against measurements on dense films and bulk glasses of oxides and oxynitrides, this method's mean error, and its root-mean-square error in a change, were: density 1% low and 5% (45 cases); Young's modulus 18% low and 21% (29 cases); index 1% high and 3% (34 cases); dielectric constant κ 3% low and 37% (76 cases); Tauc gap 13% low and 23% (31 cases, and 1 with no value). Over amorphous materials of all sorts, they were 1% high and 2% for 50 bond lengths, and 1% high and 13% for 53 coordination numbers. No formation energy or thermal conductivity was compared. Those cases had ε∞ from VASP's finite field at one k-point, so the index and κ with our DFT code's ε∞ haven't been compared with measurements.", "properties": {"density": {"bar": "met", "least_change_taken_as_resolved": "12%"}, "Young's modulus": {"bar": "missed, with an error in a change of 21% (23% among films), against a bar of 11% and 64% for predicting no change", "least_change_taken_as_resolved": "26%"}, "refractive index": {"bar": "missed, with an error in a change of 4.1% among films, against a bar of 3.5% and 19% for predicting no change", "least_change_taken_as_resolved": "7%"}, "dielectric constant κ": {"bar": "missed, with an error in a change of 37% (45% among films), against a bar of 15% and 90% for predicting no change", "least_change_taken_as_resolved": "57%"}, "mean bond length": {"bar": "missed, with an error in a change of 2.7% among films, against a bar of 2% and 22% for predicting no change", "least_change_taken_as_resolved": "4%"}, "mean coordination number": {"bar": "missed, with an error in a change of 13% (15% among films), against a bar of 10% and 69% for predicting no change", "least_change_taken_as_resolved": "17%"}}}, "atoms_in_the_cell": {"In": 12, "O": 60, "Sn": 14, "Zn": 14}, "density_g_per_cm3": 6.264, "youngs_modulus_gpa": 102.495, "mean_coordination": 5.125, "mean_bond_length_angstrom": 2.066, "formation_energy_ev_per_atom": -1.692, "static_dielectric_constant": 15.021, "refractive_index": 2.129, "bulk_modulus_gpa": 92.924, "shear_modulus_gpa": 38.937, "electronic_dielectric_constant": 4.266, "hse06_gap_between_levels_at_gamma_ev": 2.015, "failures": [], "structure_from_the_learned_potential": {"cubic_cell_side_angstrom": 10.934, "positions_angstrom": {"In": [[7.182, 2.644, 2.663], [4.493, 8.046, 2.469], [6.655, 7.844, 10.581], [9.867, 9.076, 9.963], [3.623, 5.055, 6.032], [0.259, 10.436, 6.442], [7.776, 10.175, 2.253], [2.812, 1.278, 6.392], [0.698, 6.735, 6.626], [6.097, 5.223, 4.0], [4.905, 4.993, 0.577], [0.302, 1.859, 9.169]], "O": [[7.268, 1.846, 4.774], [4.704, 0.698, 5.526], [0.771, 4.814, 7.571], [4.121, 9.031, 4.402], [2.971, 5.368, 10.911], [6.321, 0.978, 9.701], [0.525, 5.411, 4.874], [0.449, 0.36, 2.132], [8.269, 9.174, 8.595], [4.233, 2.07, 0.158], [10.294, 7.204, 8.377], [0.488, 5.572, 10.313], [5.24, 3.768, 5.275], [5.431, 3.964, 2.337], [9.31, 8.925, 2.96], [8.689, 7.3, 10.745], [2.09, 2.93, 9.493], [2.546, 7.521, 2.178], [7.555, 8.688, 5.863], [10.865, 2.688, 0.248], [2.75, 6.873, 6.747], [6.905, 3.419, 7.666], [0.257, 10.036, 8.55], [3.463, 1.518, 3.345], [6.174, 4.204, 10.012], [0.553, 5.902, 1.943], [8.816, 1.122, 2.865], [4.146, 10.092, 1.847], [4.045, 4.581, 8.129], [4.247, 10.179, 9.885], [1.929, 3.05, 2.101], [9.102, 4.004, 9.254], [6.065, 0.922, 2.194], [9.499, 3.573, 5.932], [2.475, 7.959, 9.639], [6.573, 9.634, 0.62], [6.727, 0.432, 7.122], [5.365, 6.9, 9.278], [9.146, 1.395, 9.186], [10.496, 8.462, 6.033], [0.539, 8.621, 0.32], [0.066, 2.557, 4.235], [6.042, 7.235, 3.8], [9.304, 10.407, 0.593], [7.89, 6.083, 8.163], [6.525, 9.964, 3.941], [8.906, 6.42, 5.619], [2.528, 3.226, 5.61], [1.422, 0.522, 10.497], [2.882, 10.551, 7.716], [5.568, 6.248, 6.34], [5.591, 6.852, 1.142], [9.294, 0.267, 6.11], [5.091, 8.907, 7.346], [4.489, 1.826, 7.719], [8.088, 2.474, 0.712], [1.622, 0.16, 4.99], [0.722, 1.728, 7.108], [7.977, 4.461, 3.431], [3.54, 5.335, 3.917]], "Sn": [[0.59, 3.54, 6.004], [1.473, 1.444, 3.398], [9.792, 1.323, 1.127], [5.013, 10.779, 8.095], [5.596, 8.194, 5.516], [8.714, 7.759, 7.186], [1.687, 6.929, 0.466], [5.972, 2.202, 6.241], [2.116, 9.922, 9.505], [5.217, 0.298, 0.431], [7.56, 2.629, 9.724], [5.936, 5.314, 8.209], [4.723, 10.904, 3.638], [9.564, 5.855, 9.706]], "Zn": [[2.029, 4.813, 9.132], [8.635, 4.38, 7.325], [10.823, 9.434, 1.928], [3.666, 3.485, 3.185], [1.813, 5.997, 3.386], [4.068, 2.852, 9.293], [9.079, 7.9, 4.43], [8.45, 0.11, 7.982], [9.519, 4.982, 4.406], [0.591, 4.216, 1.174], [7.564, 10.68, 5.374], [9.258, 1.823, 4.836], [2.313, 2.063, 0.412], [3.816, 7.608, 8.237]]}}, "structure_relaxed_by_dft": {"cubic_cell_side_angstrom": 10.922, "positions_angstrom": {"In": [[7.178, 2.632, 2.664], [4.486, 8.015, 2.478], [6.638, 7.831, 10.576], [9.842, 9.064, 9.951], [3.626, 5.052, 6.017], [0.258, 10.415, 6.431], [7.769, 10.16, 2.256], [2.799, 1.279, 6.391], [0.699, 6.736, 6.625], [6.106, 5.216, 3.988], [4.895, 4.96, 0.587], [0.286, 1.922, 9.155]], "O": [[7.258, 1.842, 4.766], [4.691, 0.698, 5.521], [0.766, 4.807, 7.564], [4.102, 9.013, 4.411], [2.969, 5.372, 10.908], [6.314, 0.965, 9.694], [0.531, 5.415, 4.873], [0.463, 0.365, 2.11], [8.24, 9.15, 8.587], [4.238, 2.084, 0.168], [10.278, 7.18, 8.368], [0.496, 5.57, 10.301], [5.245, 3.771, 5.274], [5.431, 3.946, 2.344], [9.31, 8.924, 2.968], [8.675, 7.28, 10.741], [2.088, 2.947, 9.488], [2.533, 7.539, 2.17], [7.551, 8.674, 5.858], [10.839, 2.709, 0.255], [2.748, 6.851, 6.75], [6.899, 3.407, 7.662], [0.248, 9.993, 8.527], [3.466, 1.511, 3.338], [6.182, 4.205, 10.012], [0.53, 5.918, 1.948], [8.817, 1.119, 2.866], [4.144, 10.067, 1.843], [4.04, 4.572, 8.123], [4.223, 10.185, 9.883], [1.935, 3.057, 2.098], [9.11, 3.983, 9.238], [6.061, 0.915, 2.198], [9.492, 3.567, 5.916], [2.477, 7.951, 9.63], [6.569, 9.622, 0.618], [6.719, 0.429, 7.112], [5.363, 6.894, 9.266], [9.138, 1.389, 9.171], [10.473, 8.443, 6.026], [0.545, 8.626, 0.302], [0.076, 2.557, 4.224], [6.049, 7.225, 3.796], [9.284, 10.397, 0.588], [7.876, 6.062, 8.161], [6.513, 9.94, 3.943], [8.871, 6.391, 5.613], [2.533, 3.228, 5.592], [1.403, 0.545, 10.46], [2.871, 10.525, 7.702], [5.561, 6.243, 6.344], [5.581, 6.824, 1.144], [9.287, 0.268, 6.101], [5.093, 8.899, 7.346], [4.476, 1.82, 7.715], [8.069, 2.458, 0.709], [1.613, 0.158, 4.979], [0.718, 1.738, 7.101], [7.983, 4.45, 3.407], [3.552, 5.354, 3.904]], "Sn": [[0.593, 3.544, 5.991], [1.477, 1.443, 3.387], [9.784, 1.319, 1.119], [5.005, 10.765, 8.091], [5.596, 8.185, 5.512], [8.693, 7.731, 7.182], [1.68, 6.929, 0.463], [5.965, 2.195, 6.234], [2.092, 9.911, 9.497], [5.211, 0.299, 0.437], [7.549, 2.618, 9.708], [5.928, 5.303, 8.208], [4.711, 10.881, 3.636], [9.556, 5.837, 9.704]], "Zn": [[2.048, 4.83, 9.111], [8.626, 4.369, 7.306], [10.816, 9.425, 1.921], [3.653, 3.489, 3.182], [1.808, 6.011, 3.381], [4.056, 2.849, 9.284], [9.071, 7.893, 4.434], [8.444, 0.097, 7.969], [9.52, 4.983, 4.378], [0.604, 4.227, 1.176], [7.562, 10.67, 5.366], [9.256, 1.824, 4.831], [2.309, 2.068, 0.41], [3.812, 7.598, 8.228]]}}, "run_times": ["r²SCAN response to a field in our DFT code, 4 runs (100 atoms): 30 to 35 s each on one H100."]}